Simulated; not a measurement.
{"formula": "Rb3NaIr2O9", "space_group": "P6_3/mmc", "property": "relaxed structure and formation energy", "method": {"name": "r²SCAN", "program": "our DFT code", "known_error": "On oxides and halides in our tests, it missed measured formation enthalpies by 0.07 eV per atom and volumes by 1% on average. Its competing phases and elements may have used any of our builds. Put on one zero, their energies agreed within 0.13 meV per atom in nine of ten, but about one magnetic run in fifty ended in another state."}, "notes": ["A learned potential took the relaxation's first steps, and DFT finished it. No distortion of lower symmetry was looked for, except any that an order of spins or orbitals brings, so the crystal may be unstable against one.", "The values with spin–orbit coupling rest on a further run, with no atom moved and the spins started along c. All the others leave it out. In our tests on six compounds, our DFT code and VASP differed by 0.01 eV per atom on average in the coupling's effect on the formation energy.", "The hull is built from a list of measured and predicted phases of these elements, in the same method. Most of those were relaxed by a learned potential and then loosely by DFT, which in a few left the potential's cell as it was.", "In our tests the cohesive energies of 22 transition metals missed by 0.4 eV per atom on average, and a compound carries its elements' errors in proportion.", "The states at the Fermi level are averaged over about 0.1 eV.", "A label such as Rb1 counts that element's sites, in the structure's order.", "The formation energy is relative to bcc Rb, bcc Na, fcc Ir and O₂ molecules.", "Our list of phases has no other structure of this formula, so none was compared.", "Without a U, r²SCAN can turn an insulating oxide or halide with moments into a metal.", "The magnetic orders were compared without spin–orbit coupling, which is strong on Ir, and can change which is lowest.", "r²SCAN can give a metal moments that are too large, or that the real one lacks, and can choose the wrong order."], "caution": "Some of these results are doubtful; see the notes after them.", "values": {"formation_energy_eV_per_atom": -1.227, "energy_above_hull_meV_per_atom": 0, "cohesive_energy_eV_per_atom": 4.1, "band_gap_eV": 0.0, "states_at_fermi_level_per_eV_per_atom": 0.56, "unenhanced_sommerfeld_coefficient_mJ_per_K2_per_mol_of_atoms": 1.31, "density_g_per_cm3": 5.74, "volume_Å3_per_atom": 15.59, "magnetic_order": "antiferromagnetic", "kind_of_order_is_decided_in_this_method": true, "net_moment_μB_per_formula_unit": 0.0, "formation_energy_with_spin_orbit_eV_per_atom": -1.239, "band_gap_with_spin_orbit_eV": 0.0, "states_at_fermi_level_with_spin_orbit_per_eV_per_atom": 0.48, "dimensions_of_bonding": 3, "is_polar": false, "nearest_neighbours_Å": {"Ir–O": 1.81, "Na–O": 2.35, "Rb–O": 3.02}, "neighbours": {"Rb1": "12 O (6 at 3.02 and 6 at 3.08 Å) [distorted RbO₁₂ anticuboctahedron]", "Rb2": "12 O (3 at 3.03, 6 at 3.06 and 3 at 3.16 Å) [RbO₁₂ cuboctahedron]", "Na": "6 O at 2.35 Å [NaO₆ octahedron]", "Ir": "6 O (3 at 1.81 and 3 at 2.01 Å) [IrO₆ octahedron, uneven bonds, angles 76 to 98°]", "O1": "2 Ir at 2.01 Å (90° apart) and 4 Rb (2 at 3.03 and 2 at 3.08 Å)", "O2": "1 Ir at 1.81 Å, 1 Na at 2.35 Å and 4 Rb (1 at 3.02, 2 at 3.06 and 1 at 3.16 Å)"}, "shortest_distances_of_other_pairs_Å": {"Ir–Ir": 2.84, "Rb–Ir": 3.61, "Rb–Na": 3.61}, "lowest_mixture_of_other_formulas": [{"formula": "Rb4Ir2O9", "space_group": "P-1", "share_of_atoms": 0.5, "formation_energy_eV_per_atom": -1.188, "structure_is_from": "our own calculations"}, {"formula": "RbNaIrO4", "space_group": "P-1", "share_of_atoms": 0.467, "formation_energy_eV_per_atom": -1.293, "structure_is_from": "our own calculations"}, {"formula": "O2", "space_group": "C2/m", "share_of_atoms": 0.033, "formation_energy_eV_per_atom": -0.028, "structure_is_from": "the Materials Project"}], "energy_above_that_mixture_meV_per_atom": -29}, "structure": {"cell": {"a": 6.113, "c": 14.455}, "sites": [["Rb", "2b", 0, 0, 0.25], ["Rb", "4f", "1/3", "2/3", 0.0992], ["Na", "2a", 0, 0, 0], ["Ir", "4f", "1/3", "2/3", 0.6518], ["O", "6h", 0.5326, 0.0652, 0.25], ["O", "12k", 0.1841, 0.3682, 0.5903]], "relaxed_in": "r²SCAN", "before_relaxation": {"source": "a guess, made by putting other elements into another crystal's structure, and relaxing or resizing it with learned potentials", "space_group": "P6_3/mmc", "cell": {"a": 6.097, "c": 14.361}, "sites": [["Rb", "2b", 0, 0, 0.25], ["Rb", "4f", "1/3", "2/3", 0.0971], ["Na", "2a", 0, 0, 0], ["Ir", "4f", "1/3", "2/3", 0.651], ["O", "6h", 0.5345, 0.069, 0.25], ["O", "12k", 0.1836, 0.3672, 0.5885]]}}, "notes_on_the_results": {"notes": ["Through its 6 O, Na shares corners with 6 Ir. Through its 6 O, Ir shares a face with 1 Ir, and corners with 3 Na. That count leaves out Rb.", "The relaxed crystal is itself among the listed phases, one built by analogy with a form of Rb₃NaRe₂O₉.", "The Ir ions lie on a symmetry axis and, by a rough count from the net moment, may have their d level partly filled. Uniform strains that split it led to no clearly lower state, but no run started from a Jahn–Teller distortion that alternates from ion to ion. So r²SCAN could have missed a gap that needs such a distortion, or an order of the orbitals or charges.", "Any gap is under 0.05 eV. Its Fermi level lies about 0.1 eV above a gap of about 0.3 eV, with 2 electrons between them for every 30 atoms."]}, "run_times": {"relaxation_and_ground_state": ["The learned potential PET-MAD, first guess at the structure, which DFT may not use (30 atoms): 19 s on 4 vCPUs (AMD EPYC).", "Our DFT code, r²SCAN single point, 7 runs (30 atoms): from 33 s (50 k-points, light settings) to 1.9 min (50 k-points, spin-polarised, light settings) on 4 vCPUs (Intel Xeon), summing to 7.1 min.", "Our DFT code, r²SCAN single point, 16 runs (spin-polarised): from 13 s (30 atoms, 72 k-points, light settings) to 77 s (60 atoms, 128 k-points) on 16 vCPUs, summing to 9.0 min.", "Our DFT code, r²SCAN relaxation, 8 runs (spin-polarised): from 34 s (30 atoms, 108 k-points, 6 steps) to 4.0 min (30 atoms, 108 k-points, 8 steps) on 16 vCPUs (Intel Xeon), summing to 16 min.", "Our DFT code, r²SCAN single point with band energies (30 atoms, 256 k-points, bands at 74 k-points, spin-polarised): 2.6 min on 16 vCPUs (Intel Xeon).", "Our DFT code, r²SCAN single point with density of states (30 atoms, 50 k-points, 400-point k-mesh for the density of states, spin-polarised): 56 s on 16 vCPUs (Intel Xeon).", "Our DFT code, r²SCAN+SOC single point with density of states (30 atoms, 50 k-points, 400-point k-mesh for the density of states): 9.4 min on 16 vCPUs (Intel Xeon).", "Together these used 11 vCPU-hours."]}}